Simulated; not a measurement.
{"formula": "C9H11AlO2Se", "space_group": "P-1", "property": "relaxed structure and formation energy", "method": {"name": "r²SCAN+rVV10", "program": "dft", "known_error": "On molecular and organic crystals with hydrogen in our tests, none with a Hubbard U, it put 14 formation energies 0.1 eV per atom below their measured enthalpies, and made volumes 5% too small, on average. Its competing phases and elements may have used any of our builds. Put on one zero, their energies agreed within 0.13 meV per atom in nine of ten, but about one magnetic run in fifty ended in another state."}, "notes": ["The hull is built from a list of measured and predicted phases of these elements, in the same method. Most of those were relaxed by a learned potential and then loosely by DFT, which in a few left the potential's cell as it was.", "The formation energy leaves out zero-point energy, which matters with so much hydrogen.", "The cohesive energy is relative to free atoms, and not to free molecules.", "An organic compound can lie far above the hull and still keep, since its bonds change only over high barriers.", "The groups are judged by their atoms' distances, and leave out bonds to metals.", "A label such as H1 counts that element's sites, in the structure's order.", "Our list of phases has no other structure of this formula, so none was compared.", "In a crystal of molecules, the gap in r²SCAN+rVV10 was typically 35 to 45% narrower than by G₀W₀ in our tests."], "caution": "Some of these results are doubtful; see the notes after them.", "values": {"formation_energy_eV_per_atom": -0.275, "energy_above_hull_meV_per_atom": 284, "cohesive_energy_eV_per_atom": 4.74, "band_gap_eV": 3.86, "gap_is_direct": false, "least_direct_gap_eV": 3.94, "density_g_per_cm3": 1.68, "volume_Å3_per_atom": 10.62, "magnetic_order": "none", "covalent_groups_of_non_metals_per_formula_unit": {"CH3": 2, "C7H5O2Se": 1}, "dimensions_of_bonding": 0, "is_polar": false, "nearest_neighbours_Å": {"H–C": 1.08, "C–O": 1.25, "C–C": 1.39, "Al–O": 1.82, "C–Se": 1.91}, "neighbours": {"Al": "2 O at 1.82 and 1.85 Å and 2 C at 1.94 and 1.96 Å [AlO₂C₂ tetrahedron, angles 102 to 125°]", "H1, H2, H3, H4, H5, H6, H7, H8, H9, H10 and H11": "1 C at 1.08 to 1.10 Å", "C1": "2 O at 1.25 and 1.26 Å (125° apart) and 1 Se at 1.91 Å", "C2 and C7": "3 H at 1.09 to 1.10 Å and 1 Al at 1.94 to 1.96 Å", "C3, C5, C6, C8 and C9": "1 H at 1.08 Å and 2 C at 1.39 Å (C–C–C 119 to 120°)", "C4": "2 C at 1.39 Å (121° apart) and 1 Se at 1.92 Å", "O1 and O2": "1 C at 1.25 to 1.26 Å and 1 Al at 1.82 to 1.85 Å (C–O–Al 129 to 149°)", "Se": "2 C at 1.91 and 1.92 Å (99° apart)"}, "lowest_mixture_of_other_formulas": [{"formula": "CH4", "space_group": "I-43m", "share_of_atoms": 0.521, "formation_energy_eV_per_atom": -0.258, "structure_is_from": "the Materials Project"}, {"formula": "C", "share_of_atoms": 0.271}, {"formula": "AlO(OH)", "space_group": "Pnma", "share_of_atoms": 0.167, "formation_energy_eV_per_atom": -2.55, "structure_is_from": "the Materials Project"}, {"formula": "Se", "share_of_atoms": 0.042}], "energy_above_that_mixture_meV_per_atom": 284}, "measured": ["The calculation began from the structure of COD 4340274 (Evans et al., Inorganic chemistry, 2006, doi:10.1021/ic0515610).", "Measured: volume 11.39 Å³/atom (163 K, diffraction)."], "structure": {"cell": {"a": 7.13, "b": 8.011, "c": 9.633, "alpha": 100.35, "beta": 90.86, "gamma": 109.13}, "sites": [["Al", "2i", 0.2138, 0.1096, 0.3618], ["H", "2i", 0.0133, -0.0158, 0.1172], ["H", "2i", 0.0387, 0.6972, 0.0563], ["H", "2i", 0.0818, 0.2196, 0.1581], ["H", "2i", 0.1181, 0.9138, 0.7611], ["H", "2i", 0.3209, 0.8236, 0.9169], ["H", "2i", 0.4286, 0.5694, 0.3323], ["H", "2i", 0.2922, 0.3135, 0.8123], ["H", "2i", 0.3441, 0.182, 1.0179], ["H", "2i", 0.4274, 0.8207, 0.5391], ["H", "2i", 0.4284, 0.7001, 0.6753], ["H", "2i", 0.4631, 0.9324, 0.717], ["C", "2i", 0.0168, 0.2504, 0.5811], ["C", "2i", 0.0305, 0.0981, 0.2039], ["C", "2i", 0.1863, 0.6984, 0.0863], ["C", "2i", 0.2176, 0.6286, 0.2036], ["C", "2i", 0.3449, 0.7681, 0.0075], ["C", "2i", 0.4051, 0.624, 0.241], ["C", "2i", 0.5007, 0.1712, 0.3575], ["C", "2i", 0.4378, 0.3082, 0.8399], ["C", "2i", 0.4673, 0.2356, 0.9557], ["O", "2i", 0.1209, 0.8959, 0.4214], ["O", "2i", 0.1691, 0.2689, 0.5119], ["Se", "2i", 0.0047, 0.4697, 0.6908]], "relaxed_in": "r²SCAN+rVV10", "before_relaxation": {"source": "a measured one from the Crystallography Open Database", "space_group": "P-1", "cell": {"a": 7.582, "b": 7.859, "c": 9.785, "alpha": 95.8, "beta": 90.64, "gamma": 109.37}, "sites": [["Al", "2i", 0.2047, 0.1062, 0.3606], ["H", "2i", 0.024, 0.014, 0.148], ["H", "2i", 0.064, 0.704, 0.048], ["H", "2i", 0.074, 0.2, 0.173], ["H", "2i", 0.077, 0.913, 0.765], ["H", "2i", 0.335, 0.803, 0.937], ["H", "2i", 0.349, 0.574, 0.349], ["H", "2i", 0.387, 0.33, 0.772], ["H", "2i", 0.393, 0.213, 0.979], ["H", "2i", 0.467, 0.834, 0.567], ["H", "2i", 0.47, 0.714, 0.674], ["H", "2i", 0.494, 0.918, 0.713], ["C", "2i", 0.0295, 0.2502, 0.5746], ["C", "2i", 0.034, 0.1002, 0.207], ["C", "2i", 0.1759, 0.6987, 0.0864], ["C", "2i", 0.1811, 0.6306, 0.211], ["C", "2i", 0.3385, 0.758, 0.0155], ["C", "2i", 0.3464, 0.6195, 0.2652], ["C", "2i", 0.4732, 0.1668, 0.3494], ["C", "2i", 0.4922, 0.3207, 0.8076], ["C", "2i", 0.4971, 0.2527, 0.932], ["O", "2i", 0.1135, 0.8894, 0.4324], ["O", "2i", 0.1706, 0.2664, 0.5027], ["Se", "2i", 0.0472, 0.4607, 0.6959]]}}, "notes_on_the_results": {"notes": ["DFT reaches this structure both by itself and after a learned potential has taken the relaxation's first steps. No distortion of lower symmetry was looked for, except any that an order of spins or orbitals brings, so the crystal may be unstable against one.", "The crystal's relaxation moved far from the starting structure.", "Its volume ends 7% smaller than in the measured structure from which it began. The calculation leaves out thermal and zero-point expansion.", "The strongest bonds, judged by their lengths, form separate Al₂H₂₂C₁₈O₄Se₂ groups, and the shortest contact between those is H–H at 2.33 Å. Between atoms other than H it is C–C at 3.52 Å.", "The formation energy is relative to fcc Al, H₂ molecules, graphite, O₂ molecules and trigonal Se.", "No moments survive from a start with parallel spins.", "The band gap is indirect, from the zone-boundary point k = (0.5, 0, 0) to Γ. The least direct gap lies at Γ. Here k is in the reciprocal axes of the conventional cell."]}, "run_times": {"relaxation_and_ground_state": ["The learned potential PET-MAD, first guess at the structure, which DFT may not use (48 atoms): 29 s on 4 vCPUs (Intel Xeon).", "r²SCAN+rVV10 single point, 2 runs (48 atoms, 18 k-points, spin-polarised): 9 to 12 s each on 16 vCPUs.", "r²SCAN+rVV10 relaxation, 5 runs (48 atoms): from 12 s (24 k-points, 2 steps) to 53 s (18 k-points, 19 steps) on 16 vCPUs (AMD EPYC), summing to 2.5 min.", "r²SCAN+rVV10 single point with band energies, 2 runs (48 atoms, 24 k-points): 15 s (bands at 29 k-points) and 43 s (bands at 106 k-points) on 16 vCPUs (AMD EPYC).", "Together these used 63 vCPU-minutes."]}}